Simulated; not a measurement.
{"material": "amorphous Ti₀.₆Zn₀.₄O₁.₆ on SiGe", "family": "amorphous insulators on silicon, germanium and other cubic channels", "design": {"channel": "SiGe", "host": "Ti", "guest": "Zn", "share": 0.4, "nitrogen": 0}, "what": "one periodic stack of amorphous Ti₀.₆Zn₀.₄O₁.₆ and SiGe(001), with two interfaces", "formula": "Ti30Zn20Ge44O96Si44", "method": "A stack is periodic, with two abrupt interfaces on SiGe(001), and has no native oxide, interlayer, hydrogen or fixed charge. The insulator has just enough extra anions to take the electrons of the faces' cut bonds. The channel is an unstrained, ordered cell of eight atoms, and not a random alloy. The insulator was melted and quenched between the faces by the learned potential PET-MAD, with every mass set to 25 u, under restraints that keep the channel whole, its back bonds free of anions, the anions apart and the film unpolarised. Then r²SCAN relaxed it for up to about eight steps at one k-point, with the channel's inner planes held, and lined up the two sides by the potentials at their atoms. The insulator's edges are medians over 6 cells of the glass alone, which PET-MAD quenched and r²SCAN relaxed. They are from PBE0 with 1/ε∞ of exact exchange, in one snapshot of PET-MAD's zero-point and 300 K vibrations. The channel's edges are HSE06's at r²SCAN's lattice, with the valence edge raised as spin–orbit coupling raises r²SCAN's. The code is our DFT code, but for the channel's lattice and spin–orbit shift and the glass's ε∞, which are VASP's.", "check_against_measurements": {"summary": "This method failed its check, against internal photoemission from one group on 12 channels and photoemission from seven groups on silicon. Between channels, a change in the insulator's conduction edge over the channel's valence edge was 0.68 eV off (root mean square), where 0.5 was allowed and predicting no change gives 0.70. A change of insulator was 0.69 eV off for electrons, against 0.64, and 0.87 for holes, against 0.92. Without silica, both were about twice as far off as predicting no change. Against internal photoemission, the conduction edges of insulators other than silica lay 0.5 eV too low on silicon, on average, and 0.5 eV too high on germanium. Barriers for holes were 0.7 eV too high on average, and Al₂O₃'s and HfO₂'s on silicon 0.9 to 2.3 eV too high. Nine of the alloy channels weren't compared, SiGe among them. The channel's gap, which the barrier for electrons subtracts, is unchecked, as are the density, the permittivity and the bonds.", "properties": {}}, "caveats": ["The potential feels no long-range field, and it sets where the ions near the interface end up, and so the interface's dipole. Melting eight pairs again in r²SCAN moved their mean barriers by up to 0.7 eV, and the standard errors leave that out.", "A stack has a gap if r²SCAN gives it over 0.3 eV at its one k-point. The others are averaged in, and the mean is unsound if they are the majority.", "By our own rule, a cell is partly crystallised if its cations' strongest Bragg peak is over half a perfect crystal's. Glassy ones have 0.15 to 0.4 of it, and some lie between.", "The hybrid's gaps of these glasses can miss those of real films by about 2 eV either way. Silica's is 9.9 eV against a measured 8.9 (Afanas'ev and Stesmans, 2000)."], "this_stack": {"electron_barrier_ev": 0.576, "hole_barrier_ev": 3.475, "r2scan_gap_at_one_k_point_ev": 0.62}, "mean_of_all_stacks": {"electron_barrier_ev": 0.916, "hole_barrier_ev": 3.134, "percent_with_a_gap": 100.0}, "partly_crystallised": false, "strongest_bragg_peak_of_the_cations": 0.185, "mean_atom_of_the_channel_faces": {"bonds_to_insulator_anions": 2.062, "bonds_to_insulator_cations": 0.062, "bonds_along_the_face": 0.0, "share_with_under_four_bonds": 0.0}, "largest_force_left_ev_angstrom": 0.252, "quench_ps": 14.4, "structure_from_learned_potential": {"lattice_angstrom": [[11.106, 0.0, 0.0], [0.0, 11.106, 0.0], [0.0, 0.0, 31.487]], "sites_fractional": [["Si", 0.0372, 0.0068, 0.4479], ["Ge", 0.2348, 0.2279, 0.4382], ["Si", 0.0399, 0.5108, 0.4416], ["Ge", 0.2383, 0.7414, 0.4346], ["Si", 0.5293, 0.9984, 0.4423], ["Ge", 0.723, 0.2215, 0.4448], ["Si", 0.509, 0.5169, 0.4423], ["Ge", 0.7277, 0.7261, 0.4415], ["Si", 0.1225, 0.3686, 0.3946], ["Ge", 0.3894, 0.1164, 0.3993], ["Si", 0.1188, 0.8807, 0.3947], ["Ge", 0.3848, 0.6245, 0.3945], ["Si", 0.6114, 0.3681, 0.4001], ["Ge", 0.8855, 0.115, 0.4038], ["Si", 0.6304, 0.8726, 0.3945], ["Ge", 0.8823, 0.6135, 0.4016], ["Si", 0.9969, 0.2447, 0.354], ["Ge", 0.2516, 0.0018, 0.3532], ["Si", 0.9977, 0.7466, 0.3542], ["Ge", 0.2487, 0.4995, 0.3527], ["Si", 0.4998, 0.2472, 0.3532], ["Ge", 0.7545, 0.0033, 0.3538], ["Si", 0.5047, 0.7521, 0.3517], ["Ge", 0.7453, 0.4953, 0.356], ["Si", 0.1223, 0.125, 0.3086], ["Ge", 0.3778, 0.375, 0.3086], ["Si", 0.1223, 0.625, 0.3086], ["Ge", 0.3778, 0.875, 0.3086], ["Si", 0.6223, 0.125, 0.3086], ["Ge", 0.8778, 0.375, 0.3086], ["Si", 0.6223, 0.625, 0.3086], ["Ge", 0.8778, 0.875, 0.3086], ["Si", 0.0027, 0.0, 0.2645], ["Ge", 0.2472, 0.25, 0.2645], ["Si", 0.0027, 0.5, 0.2645], ["Ge", 0.2472, 0.75, 0.2645], ["Si", 0.5027, 0.0, 0.2645], ["Ge", 0.7472, 0.25, 0.2645], ["Si", 0.5027, 0.5, 0.2645], ["Ge", 0.7472, 0.75, 0.2645], ["Si", 0.1223, 0.375, 0.2205], ["Ge", 0.3778, 0.125, 0.2205], ["Si", 0.1223, 0.875, 0.2205], ["Ge", 0.3778, 0.625, 0.2205], ["Si", 0.6223, 0.375, 0.2205], ["Ge", 0.8778, 0.125, 0.2205], ["Si", 0.6223, 0.875, 0.2205], ["Ge", 0.8778, 0.625, 0.2205], ["Si", 0.0027, 0.25, 0.1764], ["Ge", 0.2472, 0.0, 0.1764], ["Si", 0.0027, 0.75, 0.1764], ["Ge", 0.2472, 0.5, 0.1764], ["Si", 0.5027, 0.25, 0.1764], ["Ge", 0.7472, 0.0, 0.1764], ["Si", 0.5027, 0.75, 0.1764], ["Ge", 0.7472, 0.5, 0.1764], ["Si", 0.1223, 0.125, 0.1323], ["Ge", 0.3778, 0.375, 0.1323], ["Si", 0.1223, 0.625, 0.1323], ["Ge", 0.3778, 0.875, 0.1323], ["Si", 0.6223, 0.125, 0.1323], ["Ge", 0.8778, 0.375, 0.1323], ["Si", 0.6223, 0.625, 0.1323], ["Ge", 0.8778, 0.875, 0.1323], ["Si", 0.9917, 0.0133, 0.0905], ["Ge", 0.2359, 0.259, 0.0874], ["Si", 0.001, 0.498, 0.0851], ["Ge", 0.2466, 0.7528, 0.0864], ["Si", 0.5021, 0.0036, 0.0869], ["Ge", 0.744, 0.2504, 0.0844], ["Si", 0.4995, 0.5061, 0.0852], ["Ge", 0.7449, 0.7505, 0.0877], ["Si", 0.1049, 0.3675, 0.0356], ["Ge", 0.373, 0.1368, 0.0475], ["Si", 0.1085, 0.8861, 0.05], ["Ge", 0.3876, 0.6453, 0.0383], ["Si", 0.6095, 0.3738, 0.0389], ["Ge", 0.8971, 0.1472, 0.0402], ["Si", 0.6277, 0.8817, 0.0424], ["Ge", 0.8754, 0.6265, 0.0426], ["Si", 0.0512, 0.2372, 0.9672], ["Ge", 0.2298, 0.0184, 0.0077], ["Si", 0.9796, 0.7811, 0.0048], ["Ge", 0.2569, 0.5011, 0.0002], ["Si", 0.4545, 0.274, 0.9962], ["Ge", 0.7814, 0.9906, 0.0011], ["Si", 0.5417, 0.7504, 0.991], ["Ge", 0.729, 0.5172, 0.9967], ["O", 0.357, 0.3767, 0.9784], ["O", 0.8829, 0.5194, 0.861], ["O", 0.4399, 0.4117, 0.7179], ["Zn", 0.3768, 0.2446, 0.7357], ["O", 0.5415, 0.9616, 0.7005], ["Ti", 0.0279, 0.5267, 0.545], ["O", 0.4745, 0.1169, 0.7647], ["Ti", 0.306, 0.316, 0.6083], ["O", 0.6276, 0.5762, 0.8729], ["O", 0.6788, 0.3988, 0.8285], ["Ti", 0.3315, 0.9983, 0.7709], ["O", 0.4332, 0.481, 0.484], ["Ti", 0.9712, 0.6504, 0.8473], ["O", 0.8762, 0.4562, 0.5547], ["O", 0.6736, 0.869, 0.8703], ["O", 0.134, 0.1129, 0.4567], ["O", 0.1403, 0.3595, 0.8404], ["Ti", 0.067, 0.209, 0.5777], ["O", 0.9874, 0.7355, 0.8941], ["O", 0.735, 0.0564, 0.7205], ["O", 0.6039, 0.9007, 0.5608], ["O", 0.2275, 0.5513, 0.9458], ["O", 0.7247, 0.0367, 0.9497], ["O", 0.532, 0.8146, 0.9445], ["Zn", 0.3184, 0.0913, 0.929], ["Zn", 0.0125, 0.459, 0.75], ["Ti", 0.2267, 0.8349, 0.6346], ["Ti", 0.3429, 0.8754, 0.8652], ["Ti", 0.2955, 0.2798, 0.8318], ["Ti", 0.7479, 0.1894, 0.6237], ["O", 0.3195, 0.2375, 0.8918], ["Zn", 0.996, 0.3083, 0.6632], ["Zn", 0.9947, 0.8295, 0.6824], ["Zn", 0.7555, 0.4521, 0.776], ["O", 0.9863, 0.6753, 0.5336], ["Zn", 0.8368, 0.2086, 0.7289], ["O", 0.9817, 0.2445, 0.5311], ["Ti", 0.7463, 0.4451, 0.8887], ["Ti", 0.2072, 0.5183, 0.8243], ["O", 0.7462, 0.265, 0.6739], ["O", 0.6275, 0.0911, 0.4689], ["O", 0.1282, 0.5868, 0.8695], ["O", 0.6498, 0.3185, 0.7497], ["O", 0.4268, 0.0049, 0.8867], ["O", 0.0399, 0.4567, 0.6888], ["O", 0.7752, 0.4752, 0.9442], ["Zn", 0.6352, 0.2336, 0.8102], ["O", 0.9236, 0.2415, 0.611], ["O", 0.4742, 0.2893, 0.8339], ["O", 0.4926, 0.2167, 0.6841], ["Ti", 0.443, 0.8121, 0.6874], ["Zn", 0.9995, 0.3551, 0.8776], ["O", 0.6128, 0.6139, 0.4533], ["Ti", 0.5983, 0.0074, 0.7605], ["Zn", 0.6602, 0.029, 0.5296], ["Ti", 0.832, 0.3021, 0.5442], ["O", 0.8244, 0.8317, 0.6972], ["O", 0.3513, 0.7304, 0.6482], ["O", 0.7546, 0.2927, 0.4937], ["O", 0.7869, 0.1114, 0.5608], ["Ti", 0.1449, 0.5434, 0.6542], ["O", 0.8838, 0.7763, 0.8161], ["Ti", 0.5195, 0.4711, 0.8449], ["Ti", 0.3738, 0.5291, 0.7485], ["O", 0.0573, 0.0454, 0.5753], ["Ti", 0.8986, 0.006, 0.5872], ["O", 0.767, 0.6176, 0.7467], ["O", 0.2885, 0.4084, 0.7811], ["O", 0.0009, 0.1663, 0.7032], ["O", 0.2623, 0.9199, 0.8155], ["O", 0.5741, 0.3779, 0.9024], ["Ti", 0.813, 0.1345, 0.907], ["Zn", 0.6389, 0.6375, 0.6986], ["O", 0.7006, 0.3169, 0.5901], ["O", 0.02, 0.7696, 0.7417], ["O", 0.6423, 0.1466, 0.8862], ["O", 0.2556, 0.7747, 0.4896], ["O", 0.1154, 0.7197, 0.6552], ["O", 0.6236, 0.6322, 0.9809], ["Zn", 0.5846, 0.7636, 0.5975], ["O", 0.2004, 0.8131, 0.5765], ["Ti", 0.2887, 0.7071, 0.5399], ["Ti", 0.3221, 0.4131, 0.5218], ["O", 0.5999, 0.7842, 0.6602], ["O", 0.1344, 0.6199, 0.4393], ["Zn", 0.5841, 0.9743, 0.9167], ["O", 0.3875, 0.1682, 0.6115], ["Ti", 0.1834, 0.7217, 0.75], ["O", 0.2653, 0.1075, 0.7206], ["O", 0.7295, 0.7804, 0.4944], ["O", 0.0645, 0.5763, 0.7918], ["Zn", 0.4703, 0.7287, 0.7924], ["Zn", 0.5813, 0.7269, 0.8939], ["Ti", 0.5088, 0.2351, 0.8949], ["O", 0.1579, 0.2133, 0.6378], ["O", 0.4743, 0.9013, 0.7784], ["O", 0.3108, 0.9584, 0.9659], ["O", 0.0722, 0.5217, 0.6041], ["O", 0.3476, 0.4731, 0.8601], ["O", 0.4095, 0.3849, 0.5689], ["O", 0.4752, 0.6808, 0.7261], ["O", 0.3565, 0.9482, 0.6523], ["O", 0.4982, 0.546, 0.7931], ["Ti", 0.1384, 0.1042, 0.6824], ["Zn", 0.6879, 0.4864, 0.6067], ["O", 0.8884, 0.3497, 0.7598], ["Zn", 0.0486, 0.8444, 0.5371], ["O", 0.8906, 0.8567, 0.5724], ["O", 0.0909, 0.3346, 0.9307], ["O", 0.2858, 0.6535, 0.7927], ["O", 0.6385, 0.486, 0.6682], ["Ti", 0.137, 0.6891, 0.9202], ["O", 0.2735, 0.4411, 0.6445], ["O", 0.1946, 0.3155, 0.5644], ["O", 0.6965, 0.6385, 0.5834], ["O", 0.8361, 0.0229, 0.6412], ["O", 0.6915, 0.0675, 0.8057], ["O", 0.8805, 0.87, 0.9834], ["O", 0.8353, 0.2945, 0.8842], ["O", 0.6236, 0.0684, 0.6327], ["O", 0.2241, 0.5512, 0.5347], ["O", 0.2749, 0.1503, 0.8023], ["O", 0.0265, 0.4602, 0.4887], ["Ti", 0.4651, 0.0828, 0.6506], ["O", 0.1095, 0.9511, 0.6613], ["O", 0.1598, 0.1391, 0.9733], ["O", 0.8629, 0.0294, 0.867], ["O", 0.4699, 0.9088, 0.475], ["O", 0.9337, 0.1695, 0.947], ["O", 0.4436, 0.7095, 0.5508], ["O", 0.7156, 0.8624, 0.7739], ["Ti", 0.7121, 0.9509, 0.6772], ["Ti", 0.5976, 0.3448, 0.6976], ["Zn", 0.2607, 0.3963, 0.9167], ["O", 0.2816, 0.8497, 0.732], ["Zn", 0.8081, 0.7138, 0.546], ["O", 0.2356, 0.8026, 0.9008], ["O", 0.2845, 0.2912, 0.4859], ["O", 0.4815, 0.1918, 0.9539], ["O", 0.0753, 0.7219, 0.9726], ["Ti", 0.8392, 0.7619, 0.7562], ["O", 0.9978, 0.9323, 0.4882], ["Ti", 0.7729, 0.9245, 0.8328], ["O", 0.233, 0.5961, 0.7171], ["O", 0.4491, 0.7597, 0.853], ["Zn", 0.5529, 0.801, 0.5129]]}, "structure_after_r2scan": {"lattice_angstrom": [[11.106, 0.0, 0.0], [0.0, 11.106, 0.0], [0.0, 0.0, 31.487]], "sites_fractional": [["Si", 0.0357, 0.0072, 0.4473], ["Ge", 0.234, 0.225, 0.4378], ["Si", 0.0396, 0.5082, 0.4413], ["Ge", 0.2349, 0.7391, 0.435], ["Si", 0.5285, 0.9985, 0.4409], ["Ge", 0.7224, 0.2235, 0.4444], ["Si", 0.5105, 0.5169, 0.4425], ["Ge", 0.7276, 0.725, 0.4406], ["Si", 0.1233, 0.3666, 0.3949], ["Ge", 0.3883, 0.1171, 0.3992], ["Si", 0.1187, 0.8786, 0.3953], ["Ge", 0.3835, 0.6248, 0.3956], ["Si", 0.6115, 0.3676, 0.4004], ["Ge", 0.8843, 0.1171, 0.4048], ["Si", 0.6304, 0.8707, 0.3943], ["Ge", 0.8823, 0.6126, 0.4022], ["Si", 0.9964, 0.2447, 0.3538], ["Ge", 0.2505, 0.0001, 0.353], ["Si", 0.9975, 0.746, 0.3541], ["Ge", 0.2483, 0.4987, 0.3526], ["Si", 0.4993, 0.2475, 0.3529], ["Ge", 0.7544, 0.003, 0.3538], ["Si", 0.5034, 0.7512, 0.3515], ["Ge", 0.7454, 0.495, 0.3558], ["Si", 0.1223, 0.125, 0.3086], ["Ge", 0.3778, 0.375, 0.3086], ["Si", 0.1223, 0.625, 0.3086], ["Ge", 0.3778, 0.875, 0.3086], ["Si", 0.6223, 0.125, 0.3086], ["Ge", 0.8778, 0.375, 0.3086], ["Si", 0.6223, 0.625, 0.3086], ["Ge", 0.8778, 0.875, 0.3086], ["Si", 0.0027, 0.0, 0.2645], ["Ge", 0.2472, 0.25, 0.2645], ["Si", 0.0027, 0.5, 0.2645], ["Ge", 0.2472, 0.75, 0.2645], ["Si", 0.5027, 0.0, 0.2645], ["Ge", 0.7472, 0.25, 0.2645], ["Si", 0.5027, 0.5, 0.2645], ["Ge", 0.7472, 0.75, 0.2645], ["Si", 0.1223, 0.375, 0.2205], ["Ge", 0.3778, 0.125, 0.2205], ["Si", 0.1223, 0.875, 0.2205], ["Ge", 0.3778, 0.625, 0.2205], ["Si", 0.6223, 0.375, 0.2205], ["Ge", 0.8778, 0.125, 0.2205], ["Si", 0.6223, 0.875, 0.2205], ["Ge", 0.8778, 0.625, 0.2205], ["Si", 0.0027, 0.25, 0.1764], ["Ge", 0.2472, 0.0, 0.1764], ["Si", 0.0027, 0.75, 0.1764], ["Ge", 0.2472, 0.5, 0.1764], ["Si", 0.5027, 0.25, 0.1764], ["Ge", 0.7472, 0.0, 0.1764], ["Si", 0.5027, 0.75, 0.1764], ["Ge", 0.7472, 0.5, 0.1764], ["Si", 0.1223, 0.125, 0.1323], ["Ge", 0.3778, 0.375, 0.1323], ["Si", 0.1223, 0.625, 0.1323], ["Ge", 0.3778, 0.875, 0.1323], ["Si", 0.6223, 0.125, 0.1323], ["Ge", 0.8778, 0.375, 0.1323], ["Si", 0.6223, 0.625, 0.1323], ["Ge", 0.8778, 0.875, 0.1323], ["Si", 0.9947, 0.0114, 0.0903], ["Ge", 0.2386, 0.2536, 0.0869], ["Si", 0.0003, 0.4957, 0.0857], ["Ge", 0.2487, 0.7521, 0.0873], ["Si", 0.5036, 0.0021, 0.0881], ["Ge", 0.7463, 0.2489, 0.0852], ["Si", 0.5001, 0.5064, 0.0862], ["Ge", 0.745, 0.7498, 0.0893], ["Si", 0.1088, 0.3671, 0.0364], ["Ge", 0.3766, 0.1281, 0.046], ["Si", 0.1126, 0.8827, 0.0497], ["Ge", 0.3891, 0.6453, 0.0392], ["Si", 0.6132, 0.3757, 0.0403], ["Ge", 0.902, 0.1486, 0.0406], ["Si", 0.6317, 0.8833, 0.0443], ["Ge", 0.8727, 0.6248, 0.0447], ["Si", 0.0594, 0.2405, 0.9716], ["Ge", 0.2361, 0.0065, 0.0044], ["Si", 0.9788, 0.7758, 0.008], ["Ge", 0.2604, 0.499, 0.0039], ["Si", 0.4605, 0.2763, 0.9991], ["Ge", 0.7894, 0.9888, 0.0051], ["Si", 0.542, 0.7525, 0.9956], ["Ge", 0.7269, 0.5213, 0.9981], ["O", 0.3606, 0.3765, 0.9823], ["O", 0.8717, 0.519, 0.8601], ["O", 0.4476, 0.4022, 0.7258], ["Zn", 0.3807, 0.2272, 0.7396], ["O", 0.5666, 0.9192, 0.7062], ["Ti", 0.033, 0.5195, 0.5438], ["O", 0.4664, 0.0858, 0.7668], ["Ti", 0.2977, 0.3141, 0.6083], ["O", 0.6259, 0.5712, 0.8762], ["O", 0.6802, 0.3916, 0.8305], ["Ti", 0.3295, 0.9745, 0.7898], ["O", 0.4359, 0.478, 0.4846], ["Ti", 0.9682, 0.645, 0.8505], ["O", 0.8849, 0.4472, 0.5565], ["O", 0.6872, 0.8588, 0.8772], ["O", 0.1357, 0.1099, 0.4573], ["O", 0.1448, 0.3533, 0.8424], ["Ti", 0.0608, 0.2055, 0.5758], ["O", 0.9788, 0.7242, 0.8981], ["O", 0.7427, 0.0609, 0.7271], ["O", 0.6036, 0.8962, 0.5589], ["O", 0.2318, 0.5471, 0.9496], ["O", 0.7377, 0.038, 0.9526], ["O", 0.5211, 0.8216, 0.9498], ["Zn", 0.3149, 0.1196, 0.9333], ["Zn", 0.0223, 0.4627, 0.7491], ["Ti", 0.2241, 0.8244, 0.6352], ["Ti", 0.3573, 0.8846, 0.8944], ["Ti", 0.2969, 0.2751, 0.8313], ["Ti", 0.7408, 0.183, 0.6237], ["O", 0.321, 0.2427, 0.8917], ["Zn", 0.9958, 0.3104, 0.6607], ["Zn", 0.995, 0.8284, 0.6849], ["Zn", 0.7646, 0.4479, 0.7802], ["O", 0.9901, 0.6684, 0.5325], ["Zn", 0.8455, 0.2152, 0.7305], ["O", 0.9722, 0.2299, 0.5291], ["Ti", 0.7471, 0.4353, 0.8913], ["Ti", 0.2144, 0.5135, 0.8292], ["O", 0.7499, 0.2578, 0.6743], ["O", 0.6288, 0.0908, 0.467], ["O", 0.1187, 0.5707, 0.8735], ["O", 0.6649, 0.3087, 0.753], ["O", 0.4555, 0.0306, 0.896], ["O", 0.0447, 0.4567, 0.6878], ["O", 0.7756, 0.4729, 0.9464], ["Zn", 0.6411, 0.223, 0.8111], ["O", 0.9196, 0.2409, 0.6093], ["O", 0.4769, 0.2789, 0.8347], ["O", 0.5062, 0.204, 0.6914], ["Ti", 0.4596, 0.7828, 0.6798], ["Zn", 0.0105, 0.3469, 0.881], ["O", 0.6103, 0.617, 0.4558], ["Ti", 0.5912, 0.9794, 0.7655], ["Zn", 0.6573, 0.0226, 0.5261], ["Ti", 0.8281, 0.2971, 0.5447], ["O", 0.8228, 0.8331, 0.7004], ["O", 0.3346, 0.7081, 0.6483], ["O", 0.7485, 0.2922, 0.4946], ["O", 0.7779, 0.1059, 0.5615], ["Ti", 0.15, 0.545, 0.6538], ["O", 0.8886, 0.7719, 0.8178], ["Ti", 0.5252, 0.4634, 0.8484], ["Ti", 0.3831, 0.5319, 0.7511], ["O", 0.0523, 0.0409, 0.5773], ["Ti", 0.8931, 0.9993, 0.5857], ["O", 0.7646, 0.6095, 0.7484], ["O", 0.2915, 0.4091, 0.7862], ["O", 0.0049, 0.1736, 0.7035], ["O", 0.291, 0.9368, 0.843], ["O", 0.5775, 0.3688, 0.9028], ["Ti", 0.826, 0.1308, 0.9094], ["Zn", 0.6404, 0.6176, 0.7013], ["O", 0.6965, 0.3121, 0.5906], ["O", 0.0096, 0.7541, 0.7425], ["O", 0.6613, 0.1514, 0.8881], ["O", 0.2515, 0.7774, 0.4904], ["O", 0.1073, 0.7168, 0.6562], ["O", 0.6284, 0.6414, 0.979], ["Zn", 0.5897, 0.7501, 0.59], ["O", 0.1997, 0.8059, 0.5771], ["Ti", 0.2891, 0.704, 0.5393], ["Ti", 0.3238, 0.4085, 0.5209], ["O", 0.5901, 0.7387, 0.6521], ["O", 0.1343, 0.6171, 0.4437], ["Zn", 0.603, 0.9712, 0.9219], ["O", 0.3822, 0.1663, 0.618], ["Ti", 0.168, 0.7081, 0.7592], ["O", 0.279, 0.1222, 0.7059], ["O", 0.7342, 0.7813, 0.4935], ["O", 0.0726, 0.5796, 0.7936], ["Zn", 0.452, 0.7197, 0.8135], ["Zn", 0.5946, 0.7185, 0.9037], ["Ti", 0.5155, 0.218, 0.895], ["O", 0.1487, 0.2159, 0.6343], ["O", 0.4723, 0.8757, 0.7885], ["O", 0.3016, 0.9603, 0.9552], ["O", 0.0817, 0.5215, 0.6041], ["O", 0.353, 0.4735, 0.8643], ["O", 0.4058, 0.374, 0.5691], ["O", 0.4735, 0.6636, 0.723], ["O", 0.3712, 0.9246, 0.6555], ["O", 0.499, 0.5524, 0.7981], ["Ti", 0.1378, 0.1067, 0.6796], ["Zn", 0.6878, 0.4811, 0.6076], ["O", 0.9006, 0.3545, 0.7625], ["Zn", 0.0507, 0.8383, 0.534], ["O", 0.8914, 0.8494, 0.5718], ["O", 0.1008, 0.3342, 0.9338], ["O", 0.2882, 0.6495, 0.7999], ["O", 0.6403, 0.4717, 0.6691], ["Ti", 0.1293, 0.6728, 0.9244], ["O", 0.2776, 0.436, 0.6456], ["O", 0.186, 0.3167, 0.5634], ["O", 0.7038, 0.6254, 0.5795], ["O", 0.8364, 0.0227, 0.6408], ["O", 0.6817, 0.0521, 0.8102], ["O", 0.8839, 0.867, 0.9856], ["O", 0.8469, 0.2937, 0.8871], ["O", 0.6164, 0.0657, 0.6397], ["O", 0.2263, 0.5477, 0.5339], ["O", 0.2713, 0.1478, 0.7996], ["O", 0.0261, 0.4532, 0.4884], ["Ti", 0.4526, 0.0792, 0.6566], ["O", 0.1173, 0.9452, 0.6639], ["O", 0.1708, 0.142, 0.9764], ["O", 0.8702, 0.0247, 0.8681], ["O", 0.4695, 0.9157, 0.4763], ["O", 0.9476, 0.1675, 0.9484], ["O", 0.4454, 0.7048, 0.548], ["O", 0.7167, 0.8521, 0.7788], ["Ti", 0.7221, 0.9648, 0.6837], ["Ti", 0.6035, 0.3346, 0.7015], ["Zn", 0.27, 0.398, 0.9193], ["O", 0.2389, 0.8626, 0.759], ["Zn", 0.814, 0.7061, 0.543], ["O", 0.2277, 0.7852, 0.9088], ["O", 0.2855, 0.2858, 0.4864], ["O", 0.486, 0.199, 0.9557], ["O", 0.0681, 0.703, 0.9771], ["Ti", 0.8371, 0.7541, 0.7582], ["O", 0.9955, 0.9354, 0.4888], ["Ti", 0.7767, 0.9173, 0.8367], ["O", 0.235, 0.5988, 0.723], ["O", 0.4498, 0.7684, 0.8716], ["Zn", 0.5544, 0.7975, 0.5089]]}, "definitions": "The barrier for holes is the channel's valence edge less the insulator's, and that for electrons is the insulator's conduction edge less the channel's. By our own rule, the glass's valence edge passes over one filled level for every 20 anions, which in oxides usually puts it 0.2 to 0.7 eV under the highest, and with nitrogen can put it further. Its conduction edge passes over up to as many empty levels that are spread over fewer than ten atoms.", "run_times": ["r²SCAN and HSE06 on the channel's crystal in our DFT code (8 atoms): 40 s on 16 vCPUs (AMD EPYC).", "melt, quench and vibrations of the glass with PET-MAD, 6 runs (117 atoms): 964 to 1,126 s each on 4 vCPUs (Intel Xeon).", "r²SCAN relaxation of the glass in our DFT code, 6 runs (117 atoms): 205 to 996 s each on 16 vCPUs (AMD EPYC, Intel Xeon).", "levels of the glass in our DFT code, once with HSE06 and twice with dielectric-dependent PBE0, 6 runs (117 atoms): 366 to 647 s each on 16 vCPUs (AMD EPYC, Intel Xeon).", "melt and quench of the insulator on the channel with PET-MAD, 10 runs (234 atoms): 597 to 1,031 s each on 16 vCPUs (AMD EPYC, Intel Xeon).", "r²SCAN relaxation of the stack in our DFT code, 10 runs (234 atoms): 188 to 335 s each on 16 vCPUs (AMD EPYC)."]}